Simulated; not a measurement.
{"formula": "LaCo2Ge2", "space_group": "I4/mmm", "property": "surface energy and work function", "of": {"face": "(1 0 1)", "termination": "Ge, with Co at 0.43 Å beneath it as cut"}, "method": {"name": "r²SCAN on a slab", "program": "dft", "known_error": "In our r²SCAN tests on four faces of Fe and Ni, work functions were 0.25 to 1.0 eV too low, and Fe's mean surface energy matched measurement; other magnets' are untested."}, "notes": ["Those differ slightly, which adds to the error of any difference between the runs, and can by itself fail a check.", "The slab was started in the crystal's magnetic order, and no other was tried at the face.", "The surface stress is rough: in our test on one face of a metal, it went from 0.8 to 1.9 N/m with the mesh and the thickness.", "The moments are sizes, for each element's outermost atoms, however deep those lie. Each is within a sphere whose radius is about 0.4 of its atom's shortest bond, so a change in that bond at the face changes the value by that alone.", "The slab is bare and stoichiometric. A learned potential (PET-OMat) chose its cut and starting positions, from which r²SCAN relaxed it. A reconstruction may have been missed, and no other thickness was tried.", "The remaining notes are on the crystal's structure and ground state.", "r²SCAN can give a metal moments that are too large, or that the real one lacks, and can choose the wrong order."], "caution": "The crystal's structure or ground state is in some doubt; see the notes after the results.", "structure": {"cell": {"a": 4.141, "c": 10.112}, "sites": [["La", "2a", 0, 0, 0], ["Co", "4d", 0, 0.5, 0.25], ["Ge", "4e", 0, 0, 0.3621]], "relaxed_in": "r²SCAN", "starting_structure": "a calculated one from the Materials Project", "slab": {"atoms": 30, "thickness_A": 11.5, "surface_cell": {"a": 5.82, "b": 8.28, "gamma": 69.7}}}, "values": {"surface_energy_J_per_m2": 1.48, "work_function_eV": 4.66, "tensile_surface_stress_averaged_over_directions_N_per_m": 0.8, "outer_atoms_move_out_from_slab_middle_A": {"Ge": 0.06}, "moment_within_spheres_of_topmost_atoms_μB": {"Co": 1.27}, "their_moment_within_spheres_in_the_crystal_μB": {"Co": 1.15}}, "ground_state": {"method": "r²SCAN", "program": "dft", "energy_above_hull_meV_per_atom": 0, "magnetic_order": "antiferromagnetic"}, "notes_on_the_results": {"notes": ["The cut breaks 17.7 La–Ge (3.21 to 3.28 Å), 8.8 Co–Ge (2.36 Å), 8.8 La–Co (3.27 Å), 4.4 Co–Co (2.89 Å) and 4.4 Ge–Ge (2.79 Å) bonds per nm², for the two new faces together.", "Another cut of this face gives 1.54 J/m².", "The remaining notes are on the crystal's structure and ground state.", "In its magnetic order, a distortion strains the crystal by up to 1.2%, which is averaged out in the structure that is given."]}, "run_times": {"this_property": ["The learned potential PET-OMat, first guess at the structure, which DFT may not use (10 atoms): 10 s on 4 vCPUs (AMD EPYC).", "The learned potential PET-OMat, screening and relaxations of candidate slabs, 3 runs (at most 96 atoms): from 47 s (1 face) to 3.1 min (12 faces) on 16 vCPUs (AMD EPYC), summing to 5.2 min.", "r²SCAN relaxation in a fixed cell, 4 runs (spin-polarised, cell with vacuum): from 65 s (30 atoms, 49 k-points, 5 steps) to 3.6 min (30 atoms, 35 k-points, 12 steps) on 16 vCPUs (AMD EPYC), summing to 10 min.", "r²SCAN single point, 8 runs (spin-polarised): from 62 s (10 atoms, 1,300 k-points) to 2.7 min (30 atoms, 100 k-points, cell with vacuum) on 16 vCPUs (AMD EPYC), summing to 14 min.", "r²SCAN single point (60 atoms, 35 k-points, spin-polarised, cell with vacuum): 6.2 min on 32 vCPUs (AMD EPYC).", "r²SCAN relaxation in a fixed cell (60 atoms, 20 k-points, spin-polarised, cell with vacuum, 7 steps): 3.5 h on 16 vCPUs (AMD EPYC).", "Together these used 68 vCPU-hours.", "These runs were for 5 cuts of its faces together."]}}